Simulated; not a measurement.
{"formula": "Sr2Pd4SnGe3", "space_group": "P-4m2", "property": "optical response and colour of a metal", "method": {"name": "r²SCAN", "program": "dft", "known_error": "In our tests on 21 metals, its reflectance near 633 nm missed the measured one by 4 percentage points in the median, but by 19 to 28 in copper, TiN and AuAl₂, and in an earlier test by 38 in VN."}, "notes": ["The spectrum is that of independent particles, without local fields or spin–orbit coupling. The free electrons' damping isn't calculated, but taken as 0.1 eV. The transitions between bands are smeared by 0.1 eV, and their lifetimes, which would smooth peaks and dips, are left out.", "A reflectance is a flat surface's at normal incidence, and the colour is that of its mirror reflection in daylight. They and ε are means over polarisations. The film is free-standing and has that mean ε, and the sunlight is AM1.5G. The sphere is far smaller than the wavelength, and a value for a range is a mean over photon energy.", "The lowest plasmon is taken as the first energy at which ε₁ rises through zero with an ε₂ under 2, or under 5 if that zero is sharp. The strongest peak of energy loss can lie far higher. Over 8 eV ε₁ often grazes zero, so the plasmon can be many eV wide, and another zero could have counted. Its energy hasn't been tested against measurement."], "values": {"unscreened_plasma_energy_of_free_electrons_eV": 4.85, "least_unscreened_plasma_energy_over_polarisations_eV": 2.81, "polarisation_of_plasmon_and_onset": "across c", "lowest_plasmon_eV": 12.63, "interband_onset_eV": null, "reflectance_percent": {"450 nm": 47, "550 nm": 67, "633 nm": 70, "650 nm": 71}, "permittivity_at_633_nm": {"ε1": -11, "ε2": 11}, "interband_ε2": {"0.5 eV": 48, "0.75 eV": 54, "1 eV": 41, "1.25 eV": 28, "1.5 eV": 19, "2 eV": 9.9, "3 eV": 4.3, "5 eV": 7.3}, "plasmonic_quality_−ε1/ε2_at_633_nm": 1.1, "colour_CIELAB": {"L*": 85, "a*": -5, "b*": 18, "C*": 19}, "sunlight_absorbed_by_an_opaque_piece_percent": 32, "daylight_through_a_10_nm_film_percent": 43, "width_of_hyperbolic_range_eV": 0.0, "absorption_of_a_small_sphere_in_water_um2_per_um3": {"400 to 700 nm": 37, "700 to 1350 nm": 4.2}, "mean_interband_ε2_from_800_to_2500_nm": 38}, "structure": {"cell": {"a": 4.424, "c": 10.512}, "sites": [["Sr", "2g", 0, 0.5, 0.2436], ["Pd", "1a", 0, 0, 0], ["Pd", "1b", 0.5, 0.5, 0], ["Pd", "2g", 0, 0.5, 0.642], ["Sn", "1c", 0.5, 0.5, 0.5], ["Ge", "1d", 0, 0, 0.5], ["Ge", "2g", 0, 0.5, 0.8825]], "relaxed_in": "r²SCAN", "starting_structure": "a calculated one from the Alexandria database"}, "ground_state": {"method": "r²SCAN", "program": "dft", "energy_above_hull_meV_per_atom": 22, "magnetic_order": "none"}, "notes_on_the_results": {"notes": ["The free electrons' plasma energy is 4.85 eV (5.6 across c and 2.8 along c). The plasmon is given for light polarised across c, where the crystal conducts best. That polarisation's ε₁ first rises through zero at 3.04 eV, but with an ε₂ of 5.0 that is too damped to count as a plasmon. With such a loss a zero counts only if its width is under a fifth of its energy, and this one's width is 2.59 eV. The lowest zero that is sharp, or has little loss, is the plasmon at 12.63 eV.", "Up to 8 eV, the mean ε₂ of the transitions between bands has a local peak of 7.4 at 4.8 eV. For light polarised across c, the ε₂ of the transitions between bands is already over 1 at 0.3 eV, the lowest energy that is looked at, so no onset is given. A clear window, in which it stays under 1 just above the plasmon, is looked for only where the plasmon lies under 5 eV.", "Between 0.5 and 5 eV, a small sphere of it in water absorbs with its most prominent peak at 2.77 eV, where its cross-section for each volume is 67 μm² per μm³ and ε is −3.3 + 3.5i for the polarisation that absorbs most. The sphere's plasmon needs ε₁ near −3.5 and a small ε₂.", "From 6.02 eV to 6.91 eV, ε₁ is negative for one polarisation and positive for another, and that is the widest of several such stretches. But to count as hyperbolic it has to be larger in size than ε₂ in both, and no such range is 0.05 eV wide. Within that stretch it comes nearest at 6.52 eV, where ε is 0.29 + 4.7i across c and −0.76 + 4.0i along c."]}, "run_times": {"this_property": ["r²SCAN single point with independent-particle optics (10 atoms, 294 k-points, 147-point k-mesh for the optics, 167 bands, k·p interpolation between the k-points): 2.1 min on 4 vCPUs (AMD EPYC)."]}}